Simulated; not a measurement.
{"formula": "Tl2PaPu2S6", "space_group": "C2/m", "property": "a calculation that gave no result", "of": {"calculation": "an absorption spectrum", "settings": {"gap": "HSE06", "wavelength": 589, "thickness": 500}}, "method": {"name": "an absorption spectrum, for the crystal as relaxed in r²SCAN+rVV10", "program": "dft"}, "notes": ["The remaining notes are on the crystal's structure and ground state.", "Few compounds of Pa have been made, so a missing competing phase is likelier than usual.", "A partly filled 5f shell has several states in r²SCAN, and a calculation can end in one that is up to 0.1 eV per atom above the lowest, with another gap and another ranking of the magnetic orders.", "The ground state's moments on protactinium and plutonium are the spins alone, without the orbital moments that spin–orbit coupling brings. The real moments on protactinium and plutonium, and their order, may be quite different, or they may vanish.", "r²SCAN+rVV10 can choose the wrong magnetic order, or give one to a crystal that really has none."], "caution": "The crystal's structure or ground state is in some doubt; see the notes after the results.", "structure": {"cell": {"a": 7.098, "b": 12.252, "c": 7.741, "beta": 107.93}, "sites": [["Tl", "4g", 0, 0.1687, 0], ["Pa", "2c", 0, 0, 0.5], ["Pu", "4h", 0, 0.3341, 0.5], ["S", "4i", 0.2555, 0, 0.2996], ["S", "8j", 0.2284, 0.1637, 0.6978]], "relaxed_in": "r²SCAN+rVV10", "starting_structure": "a calculated one from the Alexandria database"}, "ground_state": {"method": "r²SCAN+rVV10", "program": "dft", "energy_above_hull_meV_per_atom": 63, "magnetic_order": "antiferromagnetic"}, "notes_on_the_results": {"notes": ["The electrons settled in another state when the spectrum was calculated.", "The remaining notes are on the crystal's structure and ground state.", "In r²SCAN+rVV10, a gap as narrow as this crystal's is often half the real one, or less."]}, "run_times": {"this_calculation": ["r²SCAN+rVV10 single point with independent-particle optics, with its SCF unconverged, 2 runs (22 atoms, 144 k-points, 185 empty bands, spin-polarised): 12 to 24 min each on 16 vCPUs (AMD EPYC).", "r²SCAN+rVV10 single point with independent-particle optics (22 atoms, 144 k-points, 185 empty bands, k·p interpolation between the k-points, spin-polarised): 3.3 h on 32 vCPUs (Intel Xeon).", "Together these used 117 vCPU-hours."]}}